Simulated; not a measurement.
{"formula": "Ba2Ga7Si", "space_group": "P-4m2", "property": "plasma frequency and Fermi velocity", "method": {"name": "r²SCAN", "program": "The DFT code and BoltzTraP2 26.3.1", "known_error": "In our tests on 28 metals, its plasma frequencies missed the measured ones by 13% in the median and were mostly too high, most of all in the magnets Fe and FeSn, at 1.7 and 2.6 times the measured."}, "notes": ["BoltzTraP2 interpolated the bands from 3915 irreducible k-points. The sums over the Fermi surface are at 300 K, without spin–orbit coupling. The plasma frequency is Drude's, unscreened. All electrons are taken to have one mean free path λ, which isn't calculated. Correlations that make electrons heavier are left out."], "values": {"plasma_frequency_eV": 5.01, "rms_fermi_velocity_1e5_m_per_s": 9.37, "resistivity_times_mean_free_path_1e-16_ohm_m2": 19.5, "lowest_plasma_frequency_eV": 1.81, "highest_plasma_frequency_eV": 6.0, "resistivity_times_mean_free_path_along_best_axis_1e-16_ohm_m2": 13.9, "resistivity_times_mean_free_path_along_worst_axis_1e-16_ohm_m2": 105}, "structure": {"cell": {"a": 4.58, "c": 10.582}, "sites": [["Ba", "2g", 0, 0.5, 0.252], ["Ga", "1a", 0, 0, 0], ["Ga", "1b", 0.5, 0.5, 0], ["Ga", "1c", 0.5, 0.5, 0.5], ["Ga", "2g", 0, 0.5, 0.6238], ["Ga", "2g", 0, 0.5, 0.8711], ["Si", "1d", 0, 0, 0.5]], "relaxed_in": "r²SCAN", "starting_structure": "a calculated one from the Alexandria database"}, "ground_state": {"method": "r²SCAN", "program": "dft", "energy_above_hull_meV_per_atom": 32, "magnetic_order": "none"}, "notes_on_the_results": {"notes": ["The plasma frequency is 6.00 eV in the ab plane and 1.81 along c, with a root mean square of 5.01. On their own k-mesh, these sums have 0.24 states per eV and atom at the Fermi level.", "The resistivity times λ is 13.9 × 10⁻¹⁶ Ω m² in the ab plane and 105 along c, with a harmonic mean of 19.5."]}, "run_times": {"this_property": ["r²SCAN single point with band energies (10 atoms, 196 k-points, bands at 40 k-points): 27 s on 4 vCPUs (Intel Xeon).", "r²SCAN single point with band energies, 11 runs (10 atoms, 196 k-points): from 7 s (bands at 105 k-points) to 1.7 min (bands at 1,957 k-points) on 16 vCPUs, summing to 7.1 min.", "BoltzTraP2, band interpolation and Boltzmann transport, 5 runs (10 atoms): from 6 s (5 bands, 40 irreducible k-points) to 24 s (6 bands, 1,470 irreducible k-points) on 4 vCPUs (Intel Xeon), summing to 62 s.", "BoltzTraP2, band interpolation and Boltzmann transport (10 atoms, 6 bands, 3,915 irreducible k-points): 80 s on 32 vCPUs (AMD EPYC).", "Together these used 2.7 vCPU-hours."]}}